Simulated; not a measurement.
{"material": "amorphous SiO₂/largely crystalline HfO₂ with an oxide layer of 50% Eu and 50% Nb", "family": "dipole layers between amorphous silica and largely crystalline hafnia", "design": {"dopant": "Eu", "codopant": "Nb", "share": 50}, "added_cations_1e14_per_cm2": {"Eu": 3.63, "Nb": 3.63}, "method": "Learned potentials made this structure. NEP89 quenched the two films, and PET-MAD relaxed them, and then, with every mass set to 25 u, melted the middle of the stack at 5000 K, held it at 3200 K for 4.5 ps, cooled it to 1400 K in 9 ps and then to 100 K, and relaxed it. r²SCAN in VASP at 420 eV (PAW, Γ point, dipole correction) then relaxed it for up to 12 steps, towards 0.12 eV/Å. Atoms tagged 0 stayed where the potentials put them, and those tagged 2 moved as one body. A threshold shift is the vacuum step of a blank, which is the same stack with a layer of HfO₂, less this stack's. The learned potential is poor for open 4f shells, so it melted Y in place of Eu, and only the DFT relaxation tells the two apart. There Eu is trivalent, with its 4f electrons held in the core, so their levels are left out of the gap. Our DFT code has no PAW file of Eu, Gd or Yb with 4f in the core, so VASP calculated these cells. The undoped ones are our DFT code's.", "check_against_measurements": "This method missed its check: for six elements, differences between mean shifts were 0.32 V off, where 0.25 was allowed and predicting no change gives 0.44. That supports a large change's direction, and not its size. The other quantities are unchecked. No measured shift was compared for Eu. No measured shift was compared for Nb.", "limits": "There is no silicon channel, gate metal or fixed charge, and the layer was put at the interface by hand. The potentials have no explicit long-range electrostatics. PET-MAD's energies favour large dipoles more than r²SCAN's do, so it probably exaggerates differences between layers. The slab's free faces can set its gap. The melt's height is fixed by an assumed volume for each oxide, which the added thickness mostly repeats.", "note": "This is one small glass. Its step scatters from glass to glass by 0.6 to 1.2 V, depending on the layer, so only the mean of many is a prediction. A state's shares are of its weight inside VASP's PAW spheres, and another division would give other shares.", "zero_of_the_shifts": "The blank only adds HfO₂ to HfO₂, which should shift nothing, yet its vacuum step lies 0.26 ± 0.05 V from that of the stack with no layer, for an unknown cause. So the zero of these shifts is unsure by about that much, and those from the blank were mostly more negative than the measured ones. This layer's mean shift is negative from the blank and positive from the stack with no layer, so the calculation doesn't show which way it moves a threshold.", "threshold_shift_of_all_cells_V": {"mean": -0.213, "standard_error": 0.067, "cells": 127, "mean_from_the_stack_with_no_layer": 0.052}, "r2SCAN": {"vacuum_step_hafnia_less_silica_eV": -1.205, "slab_gap_eV": 3.429, "highest_filled_state_shares": {"Si": 0.0, "O": 0.92, "Hf": 0.04, "Eu": 0.02, "Nb": 0.01}, "lowest_empty_state_shares": {"Si": 0.0, "O": 0.17, "Hf": 0.09, "Eu": 0.01, "Nb": 0.73}, "threshold_shift_V": -0.338, "largest_force_left_eV_per_angstrom": 0.116, "dopants": {"Eu": {"effective_coordination_number": 5.64, "oxygen_bond_angstrom": 2.299, "share_of_its_oxygens_on_Si": 0.0, "share_of_its_oxygens_on_Hf": 0.72}, "Nb": {"effective_coordination_number": 4.79, "oxygen_bond_angstrom": 1.948, "share_of_its_oxygens_on_Si": 0.1, "share_of_its_oxygens_on_Hf": 0.67}}, "Si_O_Si_bridges": 47, "oxygens_on_one_Si": 2, "O_O_bonds": 0}, "structure_from_the_learned_potentials": {"cell_angstrom": [10.5, 10.5, 30.0], "elements": "Si O Si Si Si O O O O Si O O Si O O O O O Si O O Si O O Si Si O Si O Si O O O O Si O O Si O Si O O O Si Si O Si Si Si O Si O O O Si O O O O O O O O Si O O O O O Si O O Hf O Hf O O O O O O Hf O O O Hf Hf O Hf O O Hf Hf Hf O O Hf O Hf O O Hf Hf Hf O Hf O O O Hf O O Hf Hf Hf O O O O O O Hf O O Hf O O O O O O O O O O Hf O O Hf Hf O O O O O O O O O Eu O Nb O Nb O O Eu Nb O O Eu O O O O Eu O Nb", "tags": "000010011100010000011100110110011101101110000110110000111001101111001000221212122212212122222111211121122122221122122121122111222221111112111111111111111111111111111111", "positions_angstrom": [[8.664, 9.329, 6.452], [10.185, 8.838, 6.391], [7.684, 6.596, 6.305], [7.259, 2.282, 8.731], [7.627, 8.029, 11.946], [2.057, 10.131, 6.373], [5.978, 1.662, 7.937], [2.653, 5.607, 11.566], [0.825, 1.783, 16.873], [2.837, 2.404, 9.264], [9.453, 3.037, 5.458], [3.985, 9.291, 7.848], [4.941, 5.082, 6.478], [9.988, 10.273, 9.89], [10.035, 4.465, 7.707], [1.264, 8.725, 8.437], [8.048, 9.364, 7.972], [1.68, 3.224, 8.504], [7.469, 8.053, 8.771], [3.686, 9.886, 12.76], [3.563, 7.307, 9.672], [2.089, 10.011, 12.405], [6.226, 5.941, 5.962], [8.746, 0.332, 5.842], [5.289, 4.37, 9.386], [3.913, 6.409, 10.987], [8.416, 2.32, 7.616], [9.19, 0.926, 10.734], [4.225, 3.175, 9.439], [5.539, 1.998, 6.391], [4.389, 0.881, 6.121], [0.291, 6.219, 12.575], [0.271, 7.896, 10.671], [7.861, 1.406, 9.947], [3.386, 0.126, 7.162], [2.402, 2.14, 10.783], [0.532, 4.941, 10.176], [2.026, 5.938, 6.326], [9.076, 8.329, 12.636], [4.842, 9.014, 11.99], [6.777, 3.724, 9.32], [6.88, 1.986, 5.468], [7.811, 8.13, 5.704], [4.512, 8.522, 9.149], [0.859, 4.606, 8.621], [10.274, 2.117, 10.959], [1.158, 2.229, 11.792], [1.22, 8.806, 6.815], [1.115, 5.128, 11.686], [5.098, 5.35, 10.657], [9.922, 4.499, 6.078], [8.8, 5.603, 5.683], [1.813, 5.718, 7.926], [5.887, 7.891, 8.631], [0.069, 7.809, 12.28], [1.123, 3.703, 12.49], [6.42, 9.042, 12.446], [4.932, 5.23, 8.082], [3.539, 5.602, 5.86], [1.938, 9.871, 10.773], [1.437, 0.974, 12.819], [0.9, 5.006, 5.562], [4.819, 9.478, 10.427], [0.738, 9.223, 9.876], [7.83, 8.099, 10.339], [7.278, 6.528, 12.446], [4.967, 3.49, 6.167], [1.839, 7.519, 6.072], [1.168, 8.788, 13.005], [8.409, 1.913, 6.044], [7.998, 6.759, 7.919], [3.024, 1.074, 8.406], [6.175, 5.205, 23.016], [7.286, 3.455, 22.726], [4.737, 10.462, 20.406], [10.008, 10.453, 22.528], [7.142, 4.216, 14.496], [7.617, 1.706, 24.54], [0.355, 3.646, 18.749], [4.808, 1.703, 24.492], [10.007, 3.448, 22.524], [3.51, 10.452, 24.115], [3.493, 9.032, 19.716], [2.038, 10.452, 22.723], [7.288, 10.457, 22.726], [1.686, 8.301, 19.017], [0.923, 1.702, 23.005], [8.451, 4.943, 20.3], [0.925, 8.702, 23.008], [2.366, 8.703, 24.537], [2.365, 1.705, 24.531], [8.762, 3.452, 24.113], [0.924, 5.201, 23.006], [9.873, 3.527, 20.485], [0.676, 1.698, 20.856], [6.019, 1.636, 20.889], [6.175, 8.707, 23.014], [9.485, 2.5, 14.605], [9.611, 6.703, 20.477], [0.499, 5.199, 21.001], [4.759, 10.455, 22.532], [4.593, 7.142, 20.343], [2.795, 1.957, 15.972], [8.762, 10.455, 24.115], [7.619, 5.204, 24.542], [4.674, 3.33, 20.393], [10.06, 1.703, 24.484], [4.809, 5.204, 24.49], [2.037, 6.952, 22.724], [6.172, 1.706, 23.015], [5.875, 7.203, 18.793], [6.179, 3.328, 19.039], [3.511, 6.952, 24.116], [3.508, 3.452, 24.115], [9.98, 10.456, 20.322], [10.005, 6.951, 22.524], [4.808, 8.702, 24.487], [0.709, 8.638, 20.771], [2.366, 5.202, 24.536], [6.105, 10.358, 18.868], [8.725, 1.827, 20.402], [8.764, 6.953, 24.116], [7.618, 8.709, 24.541], [2.428, 3.91, 16.899], [6.84, 5.303, 18.612], [5.52, 5.283, 20.687], [4.757, 6.953, 22.531], [10.06, 5.201, 24.481], [4.757, 3.453, 22.532], [2.038, 3.454, 22.719], [10.06, 8.698, 24.484], [7.99, 8.572, 17.169], [0.953, 10.351, 18.802], [2.762, 6.606, 19.724], [3.544, 1.577, 20.42], [0.547, 10.281, 16.498], [2.79, 6.492, 17.239], [7.287, 6.956, 22.731], [7.31, 1.55, 19.049], [9.468, 6.824, 17.045], [5.624, 4.852, 17.045], [8.326, 6.913, 18.864], [3.046, 4.016, 19.418], [7.947, 2.278, 17.315], [3.669, 1.467, 17.555], [5.458, 6.554, 14.765], [8.334, 5.027, 17.309], [0.52, 8.382, 17.192], [8.692, 8.692, 20.463], [3.979, 5.274, 15.817], [0.376, 6.611, 18.892], [7.453, 8.772, 18.85], [0.363, 5.428, 16.677], [7.127, 6.02, 14.297], [4.395, 7.453, 12.118], [8.731, 0.524, 12.231], [1.961, 1.988, 18.963], [8.652, 0.966, 14.13], [8.565, 6.758, 15.219], [2.161, 0.067, 15.487], [6.264, 2.87, 15.938], [4.216, 3.105, 15.105], [8.655, 10.45, 18.769], [5.841, 8.724, 20.948], [9.548, 10.227, 15.207], [9.804, 3.473, 16.645], [6.945, 1.161, 14.68], [1.875, 5.231, 18.23]]}, "structure_after_r2SCAN": {"cell_angstrom": [10.5, 10.5, 30.0], "elements": "Si O Si Si Si O O O O Si O O Si O O O O O Si O O Si O O Si Si O Si O Si O O O O Si O O Si O Si O O O Si Si O Si Si Si O Si O O O Si O O O O O O O O Si O O O O O Si O O Hf O Hf O O O O O O Hf O O O Hf Hf O Hf O O Hf Hf Hf O O Hf O Hf O O Hf Hf Hf O Hf O O O Hf O O Hf Hf Hf O O O O O O Hf O O Hf O O O O O O O O O O Hf O O Hf Hf O O O O O O O O O Eu O Nb O Nb O O Eu Nb O O Eu O O O O Eu O Nb", "tags": "000010011100010000011100110110011101101110000110110000111001101111001000221212122212212122222111211121122122221122122121122111222221111112111111111111111111111111111111", "positions_angstrom": [[8.664, 9.329, 6.452], [10.185, 8.838, 6.391], [7.684, 6.596, 6.305], [7.259, 2.282, 8.731], [7.562, 7.87, 11.945], [2.057, 10.131, 6.373], [5.978, 1.662, 7.937], [2.635, 5.538, 11.471], [0.479, 1.157, 16.824], [2.822, 2.392, 9.277], [9.453, 3.037, 5.458], [3.985, 9.291, 7.848], [4.941, 5.082, 6.478], [10.014, 10.289, 9.773], [10.035, 4.465, 7.707], [1.264, 8.725, 8.437], [8.048, 9.364, 7.972], [1.68, 3.224, 8.504], [7.469, 8.053, 8.771], [3.657, 9.833, 12.788], [3.555, 7.303, 9.651], [2.059, 9.949, 12.435], [6.226, 5.941, 5.962], [8.746, 0.332, 5.842], [5.28, 4.362, 9.385], [3.89, 6.387, 10.959], [8.416, 2.32, 7.616], [9.174, 0.844, 10.69], [4.204, 3.174, 9.458], [5.539, 1.998, 6.391], [4.389, 0.881, 6.121], [0.324, 6.168, 12.566], [0.194, 7.893, 10.657], [7.856, 1.395, 9.936], [3.386, 0.126, 7.162], [2.345, 2.089, 10.774], [0.484, 4.904, 10.17], [2.026, 5.938, 6.326], [9.0, 8.119, 12.677], [4.815, 8.966, 12.012], [6.77, 3.719, 9.314], [6.88, 1.986, 5.468], [7.811, 8.13, 5.704], [4.512, 8.522, 9.149], [0.859, 4.606, 8.621], [10.217, 2.031, 11.067], [1.137, 2.167, 11.827], [1.22, 8.806, 6.815], [1.106, 5.07, 11.664], [5.092, 5.346, 10.647], [9.922, 4.499, 6.078], [8.8, 5.603, 5.683], [1.813, 5.718, 7.926], [5.887, 7.891, 8.631], [0.018, 7.738, 12.266], [1.123, 3.658, 12.486], [6.391, 8.922, 12.472], [4.932, 5.23, 8.082], [3.539, 5.602, 5.86], [1.908, 9.83, 10.801], [1.458, 0.931, 12.869], [0.9, 5.006, 5.562], [4.809, 9.454, 10.451], [0.722, 9.205, 9.869], [7.81, 8.049, 10.346], [7.119, 6.374, 12.371], [4.967, 3.49, 6.167], [1.839, 7.519, 6.072], [1.095, 8.738, 12.986], [8.409, 1.913, 6.044], [7.998, 6.759, 7.919], [3.024, 1.074, 8.406], [5.664, 4.535, 22.988], [6.776, 2.785, 22.698], [4.29, 9.796, 20.383], [9.497, 9.782, 22.5], [6.818, 3.78, 14.272], [7.107, 1.036, 24.512], [-0.073, 3.021, 18.751], [4.298, 1.032, 24.464], [9.496, 2.778, 22.496], [3.0, 9.782, 24.087], [3.058, 8.378, 19.648], [1.528, 9.781, 22.695], [6.778, 9.787, 22.698], [1.263, 7.647, 18.972], [0.413, 1.032, 22.977], [8.012, 4.292, 20.256], [0.414, 8.032, 22.98], [1.856, 8.033, 24.51], [1.855, 1.035, 24.503], [8.252, 2.782, 24.085], [0.414, 4.531, 22.978], [9.405, 2.871, 20.471], [0.196, 1.025, 20.847], [5.576, 0.961, 20.858], [5.665, 8.036, 22.986], [9.233, 2.038, 14.48], [9.158, 6.058, 20.458], [0.034, 4.542, 20.972], [4.248, 9.785, 22.504], [4.139, 6.471, 20.339], [2.441, 1.438, 15.944], [8.252, 9.784, 24.087], [7.109, 4.533, 24.514], [4.27, 2.668, 20.374], [9.55, 1.033, 24.456], [4.299, 4.534, 24.463], [1.526, 6.282, 22.696], [5.662, 1.035, 22.987], [5.415, 6.522, 18.797], [5.794, 2.716, 19.056], [3.001, 6.281, 24.088], [2.998, 2.782, 24.087], [9.53, 9.791, 20.287], [9.495, 6.281, 22.496], [4.298, 8.032, 24.46], [0.253, 7.998, 20.742], [1.855, 4.532, 24.509], [5.633, 9.713, 18.836], [8.27, 1.201, 20.308], [8.254, 6.282, 24.088], [7.108, 8.038, 24.514], [1.993, 3.336, 16.878], [6.422, 4.67, 18.583], [5.051, 4.624, 20.702], [4.247, 6.282, 22.503], [9.55, 4.53, 24.453], [4.247, 2.782, 22.505], [1.527, 2.784, 22.692], [9.55, 8.027, 24.456], [7.529, 7.92, 17.12], [0.504, 9.682, 18.752], [2.286, 5.96, 19.795], [3.13, 0.922, 20.413], [0.253, 9.666, 16.444], [2.313, 5.987, 17.331], [6.776, 6.286, 22.704], [6.845, 0.908, 18.979], [9.057, 6.228, 17.028], [5.183, 4.264, 17.04], [7.885, 6.264, 18.847], [2.658, 3.381, 19.41], [7.496, 1.646, 17.266], [3.364, 0.974, 17.496], [5.153, 6.084, 14.739], [7.866, 4.444, 17.221], [0.106, 7.758, 17.116], [8.242, 8.038, 20.448], [3.55, 4.836, 15.808], [-0.088, 6.022, 18.882], [6.991, 8.125, 18.826], [-0.056, 4.842, 16.684], [6.83, 5.617, 14.157], [4.315, 7.42, 12.118], [8.688, 0.21, 12.086], [1.54, 1.333, 18.943], [8.42, 0.477, 14.006], [8.284, 6.235, 15.164], [1.878, -0.491, 15.472], [5.905, 2.393, 15.755], [3.788, 2.631, 15.032], [8.196, 9.801, 18.762], [5.362, 8.059, 20.931], [9.263, 9.74, 15.168], [9.417, 2.857, 16.618], [6.669, 0.691, 14.46], [1.434, 4.605, 18.292]]}, "run_times": ["melt and quench of 2 cells with the learned potential PET-MAD, 64 runs (168 atoms): 2,501 to 6,194 s each on 4 vCPUs (AMD EPYC, Intel Xeon).", "r²SCAN relaxation in VASP, 128 runs (168 atoms): 1,434 to 18,487 s each on 16 vCPUs (AMD EPYC, Intel Xeon).", "HSE06 single point in VASP, 4 runs (168 atoms): 1,682 to 2,807 s each on 16 vCPUs (AMD EPYC, Intel Xeon)."]}